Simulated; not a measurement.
{"formula": "MoCo5", "space_group": "P-62m", "property": "relaxed structure and formation energy", "method": {"name": "r²SCAN", "program": "dft", "known_error": "On magnetic metals in our tests, it missed measured formation enthalpies by 0.08 eV per atom and volumes by 2% on average. Its competing phases and elements may have used any of our builds. Put on one zero, their energies agreed within 0.13 meV per atom in nine of ten, but about one magnetic run in fifty ended in another state."}, "notes": ["A learned potential took the relaxation's first steps, and DFT finished it. No distortion of lower symmetry was looked for, except any that an order of spins or orbitals brings, so the crystal may be unstable against one.", "The hull is built from a list of measured and predicted phases of these elements, in the same method. Most of those were relaxed by a learned potential and then loosely by DFT, which in a few left the potential's cell as it was.", "In our tests the cohesive energies of 22 transition metals missed by 0.4 eV per atom on average, and a compound carries its elements' errors in proportion.", "The states at the Fermi level are averaged over about 0.1 eV.", "A label such as Co1 counts that element's sites, in the structure's order.", "The formation energy is relative to bcc Mo and ferromagnetic fcc Co (lower in r²SCAN than its usual form).", "Our list of phases has no other structure of this formula, so none was compared.", "r²SCAN puts the magnetic metals Cr, Fe and Co too low in energy beside many of their compounds, so one that has been made can seem unstable, most of all where that element is among its competing phases. In our tests, the formation energies of CoSb, Co₂P, Zr₂Co, HfCo₂, FeGe, FeSi and Cr₃Si lay about 0.1 to 0.2 eV per atom above measured ones, but those of Pt's alloys with Cr or Fe (CrPt₃, FePt, FePt₃ and Fe₃Pt) lay about as far below.", "r²SCAN can give a metal moments that are too large, or that the real one lacks, and can choose the wrong order."], "values": {"formation_energy_eV_per_atom": 0.174, "energy_above_hull_meV_per_atom": 174, "cohesive_energy_eV_per_atom": 4.7, "band_gap_eV": 0.0, "states_at_fermi_level_per_eV_per_atom": 0.95, "unenhanced_sommerfeld_coefficient_mJ_per_K2_per_mol_of_atoms": 2.23, "density_g_per_cm3": 9.55, "volume_Å3_per_atom": 11.32, "magnetic_order": "ferromagnetic", "kind_of_order_is_decided_in_this_method": true, "net_moment_μB_per_formula_unit": 6.63, "dimensions_of_bonding": 3, "is_polar": false, "nearest_neighbours_Å": {"Co–Co": 2.47, "Mo–Co": 2.53}, "neighbours": {"Mo": "12 Co (6 at 2.53 and 6 at 2.56 Å) [anticuboctahedron]", "Co1": "9 Co (6 at 2.50 and 3 at 2.53 Å) and 3 Mo at 2.53 Å [anticuboctahedron]", "Co2": "10 Co (4 at 2.47, 4 at 2.50 and 2 at 2.65 Å) and 2 Mo at 2.56 Å [anticuboctahedron]"}, "lowest_mixture_of_other_formulas": [{"formula": "Co", "share_of_atoms": 0.833}, {"formula": "Mo", "share_of_atoms": 0.167}], "energy_above_that_mixture_meV_per_atom": 174}, "structure": {"cell": {"a": 4.374, "c": 4.1}, "sites": [["Mo", "1a", 0, 0, 0], ["Co", "2c", "1/3", "2/3", 0], ["Co", "3g", 0.3498, 0, 0.5]], "relaxed_in": "r²SCAN", "before_relaxation": {"source": "a calculated one from the Alexandria database", "space_group": "P-62m", "cell": {"a": 4.413, "c": 4.044}, "sites": [["Mo", "1a", 0, 0, 0], ["Co", "2c", "1/3", "2/3", 0], ["Co", "3g", 0.3507, 0, 0.5]]}}, "run_times": {"relaxation_and_ground_state": ["The learned potential PET-OMat, first guess at the structure, which DFT may not use (6 atoms): 9 s on 4 vCPUs (AMD EPYC).", "r²SCAN single point, 3 runs (spin-polarised): from 45 s (6 atoms, 162 k-points) to 1.7 min (6 atoms, 810 k-points, light settings) on 4 vCPUs (Intel Xeon), summing to 3.8 min.", "r²SCAN relaxation (6 atoms, 9×9×9 k-mesh, spin-polarised, 8 steps): 55 s on 4 vCPUs (Intel Xeon).", "r²SCAN relaxation, 3 runs (spin-polarised): from 10 s (6 atoms, 9×9×9 k-mesh, 2 steps) to 90 s (12 atoms, 280 k-points, 8 steps) on 16 vCPUs (Intel Xeon), summing to 2.6 min.", "r²SCAN single point, 11 runs: from 17 s (12 atoms, 405 k-points, spin-polarised, light settings) to 2.3 min (6 atoms, 12×12×12 k-mesh, spin-polarised) on 4 vCPUs (Intel Xeon), summing to 11 min.", "r²SCAN single point, 5 runs (spin-polarised): from 22 s (12 atoms, 500 k-points, light settings) to 64 s (12 atoms, 864 k-points) on 16 vCPUs (Intel Xeon), summing to 2.9 min.", "r²SCAN single point with band energies (6 atoms, 12×12×12 k-mesh, bands at 255 k-points, spin-polarised): 22 s on 16 vCPUs (Intel Xeon).", "Together these used 2.6 vCPU-hours."]}}